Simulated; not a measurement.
{"formula": "Y3ScMg4", "space_group": "P4/mmm", "property": "optical response and colour of a metal", "method": {"name": "r²SCAN", "program": "dft", "known_error": "In our tests on 21 metals, its reflectance near 633 nm missed the measured one by 4 percentage points in the median, but by 19 to 28 in copper, TiN and AuAl₂, and in an earlier test by 38 in VN."}, "notes": ["The spectrum is that of independent particles, without local fields or spin–orbit coupling. The free electrons' damping isn't calculated, but taken as 0.1 eV. The transitions between bands are smeared by 0.1 eV, and their lifetimes, which would smooth peaks and dips, are left out.", "A reflectance is a flat surface's at normal incidence, and the colour is that of its mirror reflection in daylight. They and ε are means over polarisations. The film is free-standing and has that mean ε, and the sunlight is AM1.5G. The sphere is far smaller than the wavelength, and a value for a range is a mean over photon energy.", "These are the figures of the magnetic order that is given, and can change much with that order. The plasma energy and colour can be far off if the moments are false.", "The lowest plasmon is taken as the first energy at which ε₁ rises through zero with an ε₂ under 2, or under 5 if that zero is sharp. The strongest peak of energy loss can lie far higher. Over 8 eV ε₁ often grazes zero, so the plasmon can be many eV wide, and another zero could have counted. Its energy hasn't been tested against measurement."], "caution": "The crystal's structure or ground state is in some doubt; see the notes after the results.", "values": {"unscreened_plasma_energy_of_free_electrons_eV": 3.51, "polarisation_of_plasmon_and_onset": "none, as they are those of the mean ε", "lowest_plasmon_eV": 11.64, "interband_onset_eV": null, "reflectance_percent": {"450 nm": 55, "550 nm": 54, "633 nm": 55, "650 nm": 54}, "permittivity_at_633_nm": {"ε1": -2.6, "ε2": 17}, "interband_ε2": {"0.5 eV": 38, "0.75 eV": 22, "1 eV": 17, "1.25 eV": 19, "1.5 eV": 22, "2 eV": 17, "3 eV": 8.8, "5 eV": 6.0}, "plasmonic_quality_−ε1/ε2_at_633_nm": 0.15, "colour_CIELAB": {"L*": 78, "a*": 1, "b*": -1, "C*": 2}, "sunlight_absorbed_by_an_opaque_piece_percent": 44, "daylight_through_a_10_nm_film_percent": 28, "width_of_hyperbolic_range_eV": 0.0, "absorption_of_a_small_sphere_in_water_um2_per_um3": {"400 to 700 nm": 21, "700 to 1350 nm": 6.9}, "mean_interband_ε2_from_800_to_2500_nm": 21}, "structure": {"cell": {"a": 3.736, "c": 15.262}, "sites": [["Y", "1a", 0, 0, 0], ["Y", "2g", 0, 0, 0.2577], ["Sc", "1b", 0, 0, 0.5], ["Mg", "2h", 0.5, 0.5, 0.1288], ["Mg", "2h", 0.5, 0.5, 0.3882]], "relaxed_in": "r²SCAN", "starting_structure": "a calculated one from the Alexandria database"}, "ground_state": {"method": "r²SCAN", "program": "dft", "energy_above_hull_meV_per_atom": 7, "magnetic_order": "ferromagnetic", "kind_of_order_is_decided_in_this_method": false}, "notes_on_the_results": {"notes": ["The mean ε₁ first rises through zero at 1.11 eV, but with an ε₂ of 18 that is too damped to count as a plasmon. The lowest zero that is sharp, or has little loss, is the plasmon at 11.64 eV.", "Up to 8 eV, the mean ε₂ of the transitions between bands has local peaks of 22 at 1.4 eV and 6.6 at 5.8 eV. It is already over 1 at 0.3 eV, the lowest energy that is looked at, so no onset is given. A clear window, in which it stays under 1 just above the plasmon, is looked for only where the plasmon lies under 5 eV.", "Between 0.5 and 5 eV, a small sphere of it in water absorbs with its most prominent peak at 4.00 eV, where its cross-section for each volume is 90 μm² per μm³ and ε is −2.3 + 4.4i for the polarisation that absorbs most. The sphere's plasmon needs ε₁ near −3.5 and a small ε₂.", "From 4.63 eV to 5.09 eV, ε₁ is negative for one polarisation and positive for another, and that is the widest of several such stretches. But to count as hyperbolic it has to be larger in size than ε₂ in both, and no such range is 0.05 eV wide. Within that stretch it comes nearest at 4.92 eV, where ε is −1.1 + 6.0i across c and 1.0 + 6.0i along c.", "The remaining notes are on the crystal's structure and ground state.", "The magnetic order is undecided, since the lowest states are too close to rank with confidence. DFT often gives a metal weak moments that the real one lacks, so this one's may not be real."]}, "run_times": {"this_property": ["r²SCAN single point with independent-particle optics (8 atoms, 400 k-points, 79 empty bands, k·p interpolation between the k-points, spin-polarised): 8.9 min on 16 vCPUs (AMD EPYC)."]}}